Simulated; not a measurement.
{"title": "Next cycle's ligand exchange, on α-cristobalite SiO₂(101) with 4.9 single silanols per nm²: first AlMe₃ monomer binds at O–H and loses Me as CH₄; then H₂O replaces the grafted group's Me with OH, releasing CH₄ (twice); and in this step InMe₃ binds at the grafted group's O–H and loses Me as CH₄", "sort": "next cycle's ligand exchange", "process": "Steps of this sort occur in a precursor's half-cycle of atomic layer deposition. These molecules and this surface are one of many combinations that were calculated for comparison, and need not be a working process.", "equation": "Al–O–H* + InMe₃ → Al–O–InMe₂* + CH₄", "notation": "A star marks what is bound to the surface. The atoms before a grafted atom count the surface's hydrogens that its ligands have taken, and it may be bonded to more. Me is methyl.", "surface": "α-cristobalite SiO₂(101) with 4.9 single silanols per nm², carrying the product of O–H* + AlMe₃ → O–AlMe₂* + CH₄, and then of O–AlMe₂* + H₂O → O–AlMe(OH)* + CH₄, and then of O–AlMe(OH)* + H₂O → O–Al(OH)₂* + CH₄. As first prepared, its Al atom was bonded to one O and one OH of the face's own", "molecules": ["AlMe₃, trimethylaluminium (TMA)", "H₂O, water", "InMe₃, trimethylindium (TMIn)", "CH₄, methane"], "series": [{"series": "on α-cristobalite SiO₂(101) with 4.9 single silanols per nm²: first AlMe₃ monomer binds at O–H and loses Me as CH₄; then H₂O replaces the grafted group's Me with OH, releasing CH₄ (twice); and in this step MMe₃ binds at the grafted group's O–H and loses Me as CH₄", "what_changes": "the central atom M", "here": "In"}, {"series": "on α-cristobalite SiO₂(101) with 4.9 single silanols per nm², at a grafted M–OH: InMe₃ binds at O–H and loses Me as CH₄", "what_changes": "the hydroxide or amide that is grafted beneath", "here": "Al(OH)₂"}], "method": {"slab": "The slab was cut from the bulk crystal, with two sheets of tetrahedra. Its lowest layers are held at the bulk's places, and their cut bonds are capped with H. Its top was annealed with the learned potential PET-MAD-S 1.6, and r²SCAN+rVV10 then chose among several forms. The cell has r²SCAN+rVV10's own lattice constants. For this record DFT relaxed all but the 40 held atoms of the slab's 116 (AlSi₃₂H₁₇O₆₆), in a periodic cell of 12.86 by 12.86 Å at 99° (1.63 nm²) that is 27.5 Å high. Any DFT that went into making the slab beforehand, as for its lattice constants, was done in our DFT code, another plane-wave PAW code.", "dft": "Plane-wave PAW DFT in VASP 6.6.1, with a cutoff of 500 eV, the Γ point alone, Gaussian smearing of 0.01 eV and a dipole correction. Each gas is one molecule in a box, at the same cutoff. The PAW datasets are VASP's Al, C_GW_new, H_GW, In_d, O_GW_new and Si, whose projectors are applied in real space on slabs. Structures were converged on r²SCAN+rVV10's own forces, to 0.03 eV/Å unless a doubt says otherwise, by our optimiser, in which a learned potential only chooses the next point. Each energy is then a single point from a fresh start, with its total moment held at a whole number. Where a closed shell on a slab had orbitals that polarise easily, or a narrow gap, a start with opposed moments was tried too, and a triplet if that won, if the gap was narrow or, in r²SCAN+rVV10, if one atom had filled and empty levels close together. A molecule with a small gap was tried at other total moments. Other methods began from r²SCAN+rVV10's moments, and on a slab kept an open shell's total. The lowest state is given, and that search can miss a lower one. The values in HSE06-D3(BJ), rev-vdW-DF2 and RPBE are such single points on r²SCAN+rVV10's structures, and not those methods' own minima or saddles. RPBE has no dispersion term, so can put a state that dispersion binds, as it does a large adsorbed molecule, far too high. Short launches in RPBE start each run, seed its spins, and print the charges of r²SCAN+rVV10's orbitals, which they then hold still. Their energies and forces, of which VASP can warn, aren't used.", "search": "Paths were searched with the potential PET-MAD (PET-MAD-S 1.6, learned from r²SCAN without spin), with D3(BJ) added. From 6 choices of reacting atoms it relaxed 201 poses with the bonds half made, tried to climb from 32 of them to saddles, and drove the bonds from 20 other starts, and found 44 paths, repeats included. The choices were of these sorts: at an OH bonded to one Al, with that group's own hydrogen; at an OH bonded to one Al, with the proton of a neighbour, an OH bonded to one Al. A second learned potential made 179 further searches for saddles and relaxed 200 poses of the adsorbed gas. The path that is given began as the second potential's proposal. 9 of the lowest paths were then tried in DFT. The record gives one that runs downhill from the gas if there is one, and otherwise the lowest, preferring those without side reactions. Each saddle has a negative curvature in DFT, and was followed down on both sides. A lower path, or another reaction altogether, may exist. Any barrier between the gas and the path's start wasn't searched for in DFT.", "zero_point_terms": "They are harmonic, from the vibrations of 18 atoms at and around the reacting bonds, with all the others held. Each is for r²SCAN+rVV10's own states, and needn't suit a method whose value is between others. DFT's are from central differences of 0.03 Å, which soften the turning of an X–H, so that a free H₂'s or HF's reads up to about 200i cm⁻¹. "}, "known_errors": ["This sort of step missed our check against measurements. Against 4 measured apparent activation energies, of silanes with silica's OH and of water with Al–CH₃, with zero-point terms added, r²SCAN+rVV10 was off by 0.27 eV on average (31% of their mean size), and too low in 2. On the same structures the error was 0.26 eV (30%) in HSE06-D3(BJ), 0.28 eV (33%) in rev-vdW-DF2, 0.48 eV (56%) in RPBE. Of 5 differences over 0.3 eV between those cases, r²SCAN+rVV10 had the right sign in 3, and was off by 0.45 eV (55%) on average. One reference was measured in supercritical CO₂, and one is our slope through two measured rates. No barrier of a metal precursor, or on a nitride, was checked. As a rough test of energies, one molecule's ligand exchanges in r²SCAN+rVV10 released this share of a whole cycle's measured heat, which includes the film's condensation: 72% for Al₂O₃. These checks, and any counts of repeated searches, are from calculations in our DFT code, another code. On our DFT code's structures for 81 cases, VASP's barriers and energies differed from that code's by a mean 0.016 eV in r²SCAN+rVV10 (1.4% of their mean size), by 0.009 eV or less in HSE06-D3(BJ) and RPBE (under 1%), and by 0.031 eV in rev-vdW-DF2 (3%). In the 38 quickest of 64 cases that were repeated whole, r²SCAN+rVV10's values differed by a median 0.013 eV (1%). But three of those searches ended with another path or site, and had values up to fourfold, or 1.5 eV, apart.", "In 97 random steps of this kind, searched with one potential, a second search with twice the tries found a path more than 0.1 eV lower, or one with no barrier, in 16, where barriers averaged 0.9 eV. Three slower ones hadn't ended, and neither search can find a mechanism that wasn't among its routes.", "In our DFT code, a finer k-mesh moved barriers and reaction energies by under 0.01 eV on average (under 1%), and by 0.17 eV at most.", "Energies are electronic ones, extrapolated to no smearing, with no zero-point, thermal or entropy terms and no spin–orbit coupling. They hold for this slab and coverage, and the slab's size wasn't varied for this case."], "doubts": ["Some of these results are doubtful; see the notes after them."], "reacting_bonds": {"site_and_mechanism": "at an OH bonded to one Al, with the proton of a neighbour, an OH bonded to one Al", "bonds_to_form": ["H116–C118", "In117–O111"], "bonds_to_break": ["O114–H116", "In117–C118"], "pairs_that_the_search_drew_together": ["H113–O114"], "bonds_free_to_break_or_stay": ["O111–H113"]}, "outcome": "One saddle was found on the path.", "values": [{"quantity": "barrier", "definition": "The energy of the saddle less that of the path's start.", "eV": {"r²SCAN+rVV10": 0.39, "HSE06-D3(BJ)": 0.47, "rev-vdW-DF2": 0.36, "RPBE": 0.46}, "agreement": "The slab's 3 methods with dispersion span 0.11 eV, or 28% of r²SCAN+rVV10's value.", "zero_point_term_to_add_eV": {"r²SCAN+rVV10": -0.11}}, {"quantity": "saddle's energy from the gas"}, {"quantity": "reverse barrier", "definition": "The energy of the saddle less that of the path's end.", "eV": {"r²SCAN+rVV10": 1.52, "HSE06-D3(BJ)": 1.54, "rev-vdW-DF2": 1.53, "RPBE": 1.76}, "agreement": "The slab's 3 methods with dispersion span 0.02 eV, or 1% of r²SCAN+rVV10's value.", "zero_point_term_to_add_eV": {"r²SCAN+rVV10": -0.12}}, {"quantity": "adsorption energy"}, {"quantity": "reaction energy"}, {"quantity": "reaction energy to the lowest product found"}, {"quantity": "reaction energy before anything leaves"}, {"quantity": "desorption energy of what leaves", "definition": "The energy of the products apart less that of the path's end. It includes the surface's relaxation afterwards, and no barrier to it was searched for.", "eV": {"r²SCAN+rVV10": 0.22, "HSE06-D3(BJ)": 0.24, "rev-vdW-DF2": 0.21, "RPBE": -0.09}, "agreement": "The slab's 3 methods with dispersion agree on the sign, and span 0.03 eV, or 14% of r²SCAN+rVV10's value. RPBE, without dispersion, has the opposite sign to r²SCAN+rVV10.", "zero_point_term_to_add_eV": {"r²SCAN+rVV10": -0.02}}], "rate_constants": {"about": "log₁₀ of rates in s⁻¹ over one saddle at one site, by harmonic transition-state theory. Each takes its method's energies, and r²SCAN+rVV10's quantum vibrations of the atoms that the zero-point terms cover, with those under 50 cm⁻¹ raised to that. The spread is that of the methods with dispersion. It isn't the whole error, since tunnelling, other paths, anharmonic motion and the other atoms' entropy are left out. None is given where a barrier is too low for the theory, or from a molecule that the method binds by under 3kT. They haven't been checked against measurements, and aren't rates of growth or etching.", "tables": [{"of": "From the path's start over the saddle. The molecule can desorb instead, so this doesn't rank gases by how readily they react.", "rates": [{"celsius": 100, "log10_per_second": {"r²SCAN+rVV10": 9.0, "HSE06-D3(BJ)": 8.0, "rev-vdW-DF2": 9.5, "RPBE": 8.1}, "spread_in_decades": 1.5}, {"celsius": 200, "log10_per_second": {"r²SCAN+rVV10": 9.8, "HSE06-D3(BJ)": 9.0, "rev-vdW-DF2": 10.2, "RPBE": 9.1}, "spread_in_decades": 1.2}, {"celsius": 300, "log10_per_second": {"r²SCAN+rVV10": 10.3, "HSE06-D3(BJ)": 9.7, "rev-vdW-DF2": 10.7, "RPBE": 9.8}, "spread_in_decades": 1.0}, {"celsius": 400, "log10_per_second": {"r²SCAN+rVV10": 10.7, "HSE06-D3(BJ)": 10.2, "rev-vdW-DF2": 11.0, "RPBE": 10.2}, "spread_in_decades": 0.8}]}, {"of": "Backwards from the path's end over the saddle. The molecule can desorb instead, so this doesn't rank gases by how readily they react.", "rates": [{"celsius": 100, "log10_per_second": {"r²SCAN+rVV10": -7.7, "HSE06-D3(BJ)": -8.0, "rev-vdW-DF2": -7.9, "RPBE": null}, "spread_in_decades": 0.3}, {"celsius": 200, "log10_per_second": {"r²SCAN+rVV10": -3.8, "HSE06-D3(BJ)": -4.0, "rev-vdW-DF2": -3.9, "RPBE": null}, "spread_in_decades": 0.2}, {"celsius": 300, "log10_per_second": {"r²SCAN+rVV10": -1.3, "HSE06-D3(BJ)": -1.4, "rev-vdW-DF2": -1.3, "RPBE": null}, "spread_in_decades": 0.1}, {"celsius": 400, "log10_per_second": {"r²SCAN+rVV10": 0.6, "HSE06-D3(BJ)": 0.4, "rev-vdW-DF2": 0.5, "RPBE": null}, "spread_in_decades": 0.2}]}]}, "notes": ["In the search for the lowest product the protons around the graft could move. So its bridging O usually keeps an H, with a neighbouring group having lost one instead, and the graft can gain a further bond to the surface. The equation shows neither.", "HSE06-D3(BJ)'s exact exchange is on VASP's coarser grid (PRECFOCK = Fast). "], "states": {"about": "All of these are r²SCAN+rVV10's, unless a key names another method. An atom's number is its place in the cell, and a bonded neighbour is any atom within about 1.3 times the sum of the covalent radii, which at a saddle can be a mere contact. Energies count from the surface before the step, with any arriving gas far away. An imaginary wavenumber is from DFT's curvature along a direction that the optimiser's model gave, so its size is roughly a lower limit. Stiff vibrations are the harmonic ones above 1300 cm⁻¹, of the atoms around the reacting bonds alone. A slab's gap and edges are those of the whole thin slab at its k-points, surface states and underside included, so they aren't the material's own. Where a molecule has no bound empty level, its LUMO is a state of its box. The dipole is the whole cell's, and is positive where its positive end is on top. Bader's charges are from VASP's smooth valence density, in basins that critic2 found, and in tests lay up to 0.23 e from those of our DFT code (about 6% of Si's, and 10% of H's). ", "in_order": [{"state": "the surface before the step", "is": "a minimum", "lengths_Å": {"O114–H116": 0.97, "H113–O114": 3.6, "O111–H113": 0.96}, "stiff_vibrations_per_cm": [3778, 3866], "bonded_neighbours_Å": {"O111": "H113 0.96, Al110 1.72", "H113": "O111 0.96", "O114": "H116 0.97, H115 1.00, Al110 1.90", "H116": "O114 0.97"}, "bader_charges_e": {"O111": -1.46, "H113": 0.65, "O114": -1.38, "H116": 0.7}, "gap_eV": {"r²SCAN+rVV10": 6.22, "HSE06-D3(BJ)": 7.18}, "band_edges_from_the_vacuum_eV": {"r²SCAN+rVV10": {"highest_filled": -7.57, "lowest_empty": -1.36}, "HSE06-D3(BJ)": {"highest_filled": -8.49, "lowest_empty": -1.32}}, "dipole_e_Å": 0.29}, {"state": "the arriving gas", "is": "a molecule of InC₃H₉", "lengths_Å": {"In117–C118": 2.17}, "bonded_neighbours_Å": {"In117": "C118 2.17, C122 2.17, C126 2.17", "C118": "H121 1.09, H120 1.09, H119 1.09, In117 2.17"}, "bader_charges_e": {"In117": 1.19, "C118": -0.32}, "homo_lumo_gap_eV": {"r²SCAN+rVV10": 4.72, "HSE06-D3(BJ)": 5.37}}, {"state": "the path's start", "is": "a minimum", "energy_eV": -1.16, "lengths_Å": {"H116–C118": 2.35, "In117–O111": 2.33, "O114–H116": 0.97, "In117–C118": 2.2, "H113–O114": 3.4, "O111–H113": 0.96}, "bonded_neighbours_Å": {"O111": "H113 0.96, Al110 1.74, In117 2.33", "H113": "O111 0.96", "O114": "H116 0.97, H115 1.01, Al110 1.85", "H116": "O114 0.97", "In117": "C126 2.17, C118 2.20, C122 2.20, O111 2.33", "C118": "H119 1.09, H121 1.10, H120 1.10, In117 2.20"}, "bader_charges_e": {"O111": -1.46, "H113": 0.68, "O114": -1.42, "H116": 0.7, "In117": 1.31, "C118": -0.36, "sum over the atoms from the gas": 0.0}, "gap_eV": {"r²SCAN+rVV10": 4.51, "HSE06-D3(BJ)": 5.17}, "dipole_e_Å": 0.11}, {"state": "the saddle", "is": "a saddle", "energy_eV": -0.76, "lengths_Å": {"H116–C118": 1.47, "In117–O111": 2.3, "O114–H116": 1.19, "In117–C118": 2.37, "H113–O114": 3.12, "O111–H113": 0.96}, "angles_deg": {"O114–H116–C118": 169, "In117–C118–H116": 78, "C118–In117–O111": 106, "H113–O111–In117": 111}, "imaginary_wavenumber_per_cm": 917, "bonded_neighbours_Å": {"O111": "H113 0.96, Al110 1.77, In117 2.30", "H113": "O111 0.96", "O114": "H115 0.98, H116 1.19, Al110 1.79", "H116": "O114 1.19", "In117": "C122 2.15, C126 2.15, C118 2.37, O111 2.30", "C118": "H121 1.09, H120 1.10, H119 1.10, In117 2.37"}, "bader_charges_e": {"O111": -1.42, "H113": 0.65, "O114": -1.43, "H116": 0.52, "In117": 1.33, "C118": -0.42}, "gap_eV": {"r²SCAN+rVV10": 5.23, "HSE06-D3(BJ)": 5.84}, "dipole_e_Å": 0.48}, {"state": "the path's end", "is": "a minimum", "energy_eV": -2.28, "lengths_Å": {"H116–C118": 1.09, "In117–O111": 2.29, "O114–H116": 2.99, "In117–C118": 4.43, "H113–O114": 3.19, "O111–H113": 0.96}, "bonded_neighbours_Å": {"O111": "H113 0.96, Al110 1.82, In117 2.29", "H113": "O111 0.96", "O114": "H115 0.96, Al110 1.79, In117 2.26", "H116": "C118 1.09", "In117": "C122 2.13, C126 2.13, O114 2.26, O111 2.29", "C118": "H120 1.09, H116 1.09, H121 1.09, H119 1.09"}, "bader_charges_e": {"O111": -1.43, "H113": 0.67, "O114": -1.45, "H116": 0.01, "In117": 1.36, "C118": -0.03}, "gap_eV": {"r²SCAN+rVV10": 5.73, "HSE06-D3(BJ)": 6.28}, "dipole_e_Å": 0.85, "other_bonds_since_the_reactants": "O114–In117 formed"}, {"state": "the surface after the step", "is": "a minimum", "lengths_Å": {"In117–O111": 2.29, "H113–O114": 3.17, "O111–H113": 0.96}, "bonded_neighbours_Å": {"O111": "H113 0.96, Al110 1.82, In117 2.29", "H113": "O111 0.96", "O114": "H115 0.96, Al110 1.78, In117 2.27", "In117": "C122 2.13, C126 2.13, O114 2.27, O111 2.29"}, "bader_charges_e": {"O111": -1.42, "H113": 0.66, "O114": -1.44, "In117": 1.36}, "gap_eV": {"r²SCAN+rVV10": 5.76, "HSE06-D3(BJ)": 6.28}, "band_edges_from_the_vacuum_eV": {"r²SCAN+rVV10": {"highest_filled": -6.82, "lowest_empty": -1.06}, "HSE06-D3(BJ)": {"highest_filled": -7.37, "lowest_empty": -1.08}}, "dipole_e_Å": 0.89, "other_bonds_since_the_reactants": "O114–In117 formed"}, {"state": "the leaving gas", "is": "a molecule of CH₄", "lengths_Å": {"H116–C118": 1.09}, "bonded_neighbours_Å": {"H116": "C118 1.09", "C118": "H119 1.09, H120 1.09, H116 1.09, H121 1.09"}, "bader_charges_e": {"H116": 0.0, "C118": 0.0}, "homo_lumo_gap_eV": {"r²SCAN+rVV10": 9.68, "HSE06-D3(BJ)": 10.15}}]}, "structures": {"about": "Positions in Å of the reacting groups and the atoms that hold them, with the vacuum along +z. The slab is periodic in its plane, so two bonded atoms may be printed a cell apart. The minima and saddles are r²SCAN+rVV10's.", "the path's start": "Al110 3.07 11.21 14.82; O111 2.53 11.91 16.32; H113 3.10 12.31 16.97; O114 3.37 9.42 15.20; H115 4.05 8.87 14.69; H116 2.62 8.87 15.48; In117 0.42 11.31 17.11; C118 0.49 9.22 16.41; H119 -0.44 8.71 16.65; H120 1.28 8.66 16.91; H121 0.60 9.16 15.32; C122 -0.82 12.66 15.89; H123 -0.61 12.44 14.84; H124 -0.59 13.70 16.13; H125 -1.88 12.47 16.09; C126 0.84 11.77 19.18; H127 1.69 11.19 19.54; H128 1.07 12.84 19.30; H129 -0.01 11.54 19.82", "the saddle": "Al110 3.10 11.17 14.79; O111 2.45 12.02 16.20; H113 3.03 12.22 16.95; O114 3.14 9.49 15.43; H115 3.65 8.81 14.94; H116 2.02 9.22 15.71; In117 0.57 10.89 16.90; C118 0.61 8.79 15.79; H119 -0.18 8.57 16.52; H120 1.12 7.82 15.72; H121 0.13 8.97 14.82; C122 -0.90 12.03 15.81; H123 -0.46 12.25 14.83; H124 -1.11 12.95 16.35; H125 -1.83 11.47 15.67; C126 1.18 10.57 18.94; H127 2.13 10.05 18.96; H128 1.28 11.52 19.47; H129 0.44 9.96 19.47", "the path's end": "Al110 3.01 11.61 14.82; O111 2.64 13.21 15.60; H113 3.39 13.79 15.76; O114 2.73 10.72 16.34; H115 2.41 9.81 16.29; H116 0.22 9.57 15.18; In117 1.54 12.32 17.41; C118 -0.31 8.71 15.61; H119 -0.37 8.82 16.69; H120 0.21 7.79 15.35; H121 -1.32 8.69 15.20; C122 -0.40 12.27 16.54; H123 -0.28 12.08 15.47; H124 -0.89 13.24 16.69; H125 -1.02 11.49 16.98; C126 2.82 12.74 19.06; H127 3.84 12.47 18.78; H128 2.78 13.80 19.32; H129 2.53 12.15 19.93"}, "notes_on_the_results": {"doubts": ["The search met a form of the surface 0.39 eV below the one that it began from, and energies count from the lower. A state that doesn't share that form may be too high by about as much."]}, "run_times": ["search for the lowest product with the learned potential PET-MAD and D3(BJ), 4 runs (121 to 129 atoms): 518 to 980 s each on 16 vCPUs (AMD EPYC).", "first guesses at the step's saddles with the learned potential PET-MAD and D3(BJ), 4 runs (121 to 129 atoms): 434 to 588 s each on 16 vCPUs (AMD EPYC, Intel Xeon).", "relaxations with a learned potential, and not DFT, 5 runs (116 to 129 atoms): 41 to 61 s each on one shared H100.", "checks of the proposed structures with the learned potential PET-MAD and D3(BJ), 5 runs (121 to 129 atoms): 47 to 361 s each on 8 vCPUs (AMD EPYC, Intel Xeon).", "r²SCAN+rVV10 relaxation in VASP, with the learned potential PET-MAD choosing the steps (112 atoms): 765 s on 16 vCPUs (AMD EPYC).", "r²SCAN+rVV10 single point in VASP, after a rough start in RPBE, 31 runs (112 to 129 atoms): 222 to 1,022 s each on 32 vCPUs (AMD EPYC, Intel Xeon).", "r²SCAN+rVV10 relaxation of a molecule in VASP, with the learned potential PET-MAD choosing the steps, 5 runs (3 to 13 atoms): 92 to 1,842 s each on 8 vCPUs (AMD EPYC, Intel Xeon).", "r²SCAN+rVV10 single point of a molecule in VASP, after a rough start in RPBE, 5 runs (3 to 13 atoms): 86 to 201 s each on 8 vCPUs (AMD EPYC, Intel Xeon).", "r²SCAN+rVV10 relaxation in VASP, with the learned potential PET-MAD choosing the steps, 27 runs (116 to 129 atoms): 248 to 2,267 s each on 32 vCPUs (AMD EPYC, Intel Xeon).", "search for the step's paths with the learned potential PET-MAD and D3(BJ) (129 atoms): 5,917 s on 16 vCPUs (AMD EPYC).", "searches for saddles and their ends with a learned potential, and not DFT, 3 runs (129 atoms): 49 to 297 s each on one shared H100.", "turning groups about their bonds, with no energies: 4 s on 4 vCPUs (AMD EPYC).", "r²SCAN+rVV10 search for saddles and their ends in VASP, with the learned potential PET-MAD choosing the steps (129 atoms): 13,205 s on 32 vCPUs (Intel Xeon).", "relaxations with the learned potential PET-MAD and D3(BJ) (124 atoms): 304 s on 16 vCPUs (AMD EPYC).", "rev-vdW-DF2 single point in VASP, after a rough start in RPBE, 6 runs (116 to 129 atoms): 197 to 377 s each on 16 vCPUs (AMD EPYC, Intel Xeon).", "RPBE single point in VASP, after a rough start in RPBE, 6 runs (116 to 129 atoms): 185 to 334 s each on 16 vCPUs (AMD EPYC, Intel Xeon).", "HSE06-D3(BJ) single point in VASP, after a rough start in RPBE, 6 runs (116 to 129 atoms): 315 to 673 s each on 32 vCPUs (AMD EPYC, Intel Xeon).", "rev-vdW-DF2 single point of a molecule in VASP, after a rough start in RPBE, 2 runs (5 to 13 atoms): 30 to 94 s each on 8 vCPUs (AMD EPYC, Intel Xeon).", "RPBE single point of a molecule in VASP, after a rough start in RPBE, 2 runs (5 to 13 atoms): 17 to 39 s each on 8 vCPUs (AMD EPYC).", "HSE06-D3(BJ) single point of a molecule in VASP, after a rough start in RPBE, 2 runs (5 to 13 atoms): 24 to 58 s each on 8 vCPUs (AMD EPYC, Intel Xeon).", "r²SCAN+rVV10 force constants by finite differences in VASP, 5 runs (116 to 129 atoms): 3,648 to 9,733 s each on 32 vCPUs (AMD EPYC, Intel Xeon).", "r²SCAN+rVV10 force constants by finite differences in VASP, 2 runs (5 to 13 atoms): 524 to 3,836 s each on 8 vCPUs (AMD EPYC, Intel Xeon)."]}